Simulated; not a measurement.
{"formula": "Fe2CuZn", "space_group": "Cmm2", "property": "plasma frequency and Fermi velocity", "method": {"name": "r²SCAN", "program": "The DFT code and BoltzTraP2 26.3.1", "known_error": "In our tests on 28 metals, its plasma frequencies missed the measured ones by 13% in the median and were mostly too high, most of all in the magnets Fe and FeSn, at 1.7 and 2.6 times the measured."}, "notes": ["BoltzTraP2 interpolated the bands from 1024 irreducible k-points. The sums over the Fermi surface are at 300 K, without spin–orbit coupling. The plasma frequency is Drude's, unscreened. All electrons are taken to have one mean free path λ, which isn't calculated. Correlations that make electrons heavier are left out.", "These are the figures of the magnetic order that is given, and can change much with that order.", "The remaining notes are on the crystal's structure and ground state.", "r²SCAN puts the magnetic metals Cr, Fe and Co too low in energy beside many of their compounds, so one that has been made can seem unstable, most of all where that element is among its competing phases.", "r²SCAN can give a metal moments that are too large, or that the real one lacks, and can choose the wrong order."], "caution": "The crystal's structure or ground state is in some doubt; see the notes after the results.", "structure": {"cell": {"a": 3.108, "b": 3.941, "c": 7.954}, "sites": [["Fe", "2a", 0, 0, 0], ["Fe", "2b", 0, 0.5, 0.2437], ["Cu", "2a", 0, 0, 0.492], ["Zn", "2b", 0, 0.5, 0.7422]], "relaxed_in": "r²SCAN", "starting_structure": "a calculated one from the Alexandria database"}, "values": {"plasma_frequency_eV": 4.64, "rms_fermi_velocity_1e5_m_per_s": 5.19, "resistivity_times_mean_free_path_1e-16_ohm_m2": 12.5, "lowest_plasma_frequency_eV": 2.37, "highest_plasma_frequency_eV": 5.59, "resistivity_times_mean_free_path_along_best_axis_1e-16_ohm_m2": 8.55, "resistivity_times_mean_free_path_along_worst_axis_1e-16_ohm_m2": 46.7}, "ground_state": {"method": "r²SCAN", "program": "dft", "energy_above_hull_meV_per_atom": 67, "magnetic_order": "antiferromagnetic", "kind_of_order_is_decided_in_this_method": false}, "notes_on_the_results": {"notes": ["The plasma frequency is 5.59 eV along b, 5.26 along a and 2.37 along c, with a root mean square of 4.64. On their own k-mesh, these sums have 0.37 states per eV and atom at the Fermi level.", "The resistivity times λ is 8.55 × 10⁻¹⁶ Ω m² along b, 9.87 along a and 46.7 along c, with a harmonic mean of 12.5.", "The remaining notes are on the crystal's structure and ground state.", "The magnetic order is undecided, since the lowest states are too close to rank with confidence."]}, "run_times": {"this_property": ["r²SCAN single point with band energies, 6 runs (8 atoms, 2,304 k-points, spin-polarised): from 38 s (bands at 422 k-points) to 1.7 min (bands at 320 k-points) on 16 vCPUs, summing to 5.4 min.", "BoltzTraP2, band interpolation and Boltzmann transport, 3 runs (8 atoms, 18 bands): from 9 s (182 irreducible k-points) to 15 s (1,024 irreducible k-points) on 4 vCPUs (AMD EPYC), summing to 36 s.", "Together these used 89 vCPU-minutes."]}}